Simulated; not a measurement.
{"formula": "BiMg2O2(PO4)", "space_group": "Cmcm", "property": "Seebeck coefficient against doping and temperature", "of": {"carriers": "electrons"}, "method": {"name": "Boltzmann equation at a constant relaxation time, on r²SCAN's bands with spin–orbit coupling", "program": "The DFT code and BoltzTraP2 26.3.1"}, "notes": ["BoltzTraP2 interpolated the bands from 130 k-points that symmetry leaves distinct, and misses further points near the edges by about 2 meV.", "Each mass is that of one parabolic band with as many electrons and the same conductivity or Seebeck coefficient.", "While one sign of carrier conducts, the coefficient depends on how the relaxation time changes with energy, and not on its length. The second set of values has scattering in proportion to the density of states, which in doped crystals missed measurements by more, nearly always falling short, and sometimes had the wrong sign.", "The highest power factor is sought among the dopings of 10¹⁷ to 10²¹ per cm³ that give the coefficient the carriers' own sign, and leave the Fermi level within 0.5 eV of the gap.", "Doping only moves the Fermi level in the static crystal's bands, which is crude at 10²¹ per cm³. Phonon drag and polarons are left out, and whether the crystal can be so doped or so heated isn't calculated.", "The remaining notes are on the crystal's structure and ground state.", "With spin–orbit coupling a gap in r²SCAN is usually too narrow, so it needn't be nearer the real one than the gap without."], "caution": "Some of these results are doubtful; see the notes after them.", "values": {"net_doping_per_cm3": [1e+18, 1e+19, 1e+20, 1e+21], "seebeck_coefficient_microvolt_per_K": {"300 K": [-608, -409, -213, -48], "600 K": [-671, -472, -274, -84], "900 K": [-702, -504, -306, -108]}, "seebeck_coefficient_with_scattering_by_density_of_states_microvolt_per_K": {"300 K": [-585, -387, -194, -46], "600 K": [-657, -459, -262, -87], "900 K": [-698, -500, -302, -115]}, "seebeck_coefficient_by_axis_microvolt_per_K": {"a": {"300 K": [-595, -396, -198, -19], "600 K": [-642, -444, -244, -40], "900 K": [-664, -466, -266, -56]}, "b": {"300 K": [-616, -419, -230, -56], "600 K": [-686, -488, -289, -72], "900 K": [-700, -502, -301, -79]}, "c": {"300 K": [-611, -413, -217, -53], "600 K": [-677, -479, -281, -92], "900 K": [-710, -512, -314, -116]}}, "conductivity_over_relaxation_time_1e18_per_ohm_m_s": {"300 K": [0.024, 0.24, 2.4, 20], "600 K": [0.022, 0.22, 2.2, 19], "900 K": [0.02, 0.2, 2.0, 18]}, "conductivity_over_relaxation_time_by_axis_1e18_per_ohm_m_s": {"a": {"300 K": [0.017, 0.17, 1.6, 9.4], "600 K": [0.013, 0.13, 1.3, 7.9], "900 K": [0.01, 0.1, 0.99, 6.6]}, "b": {"300 K": [0.0014, 0.014, 0.14, 1.7], "600 K": [0.0015, 0.015, 0.15, 1.5], "900 K": [0.0014, 0.014, 0.14, 1.2]}, "c": {"300 K": [0.054, 0.54, 5.3, 49], "600 K": [0.051, 0.51, 5.1, 47], "900 K": [0.049, 0.49, 4.8, 45]}}, "fermi_level_above_the_conduction_band_bottom_eV": {"300 K": [-0.12, -0.06, 0.0, 0.15], "600 K": [-0.29, -0.18, -0.05, 0.14], "900 K": [-0.48, -0.3, -0.12, 0.13]}, "conductivity_mass_in_electron_masses": {"300 K": [1.2, 1.2, 1.2, 1.4], "600 K": [1.3, 1.3, 1.3, 1.5], "900 K": [1.4, 1.4, 1.4, 1.6]}, "seebeck_mass_in_electron_masses": {"300 K": [2.4, 2.4, 2.3, 1.6], "600 K": [2.0, 2.0, 1.9, 1.5], "900 K": [1.7, 1.7, 1.6, 1.3]}, "highest_power_factor_over_relaxation_time_1e10_W_per_m_K2_s": {"300 K": 11, "600 K": 21, "900 K": 27}, "doping_at_that_power_factor_per_cm3": {"300 K": 2e+20, "600 K": 3e+20, "900 K": 4e+20}, "seebeck_coefficient_at_that_power_factor_microvolt_per_K": {"300 K": -166, "600 K": -174, "900 K": -180}, "gap_of_these_bands_eV": 3.84}, "structure": {"cell": {"a": 7.802, "b": 11.939, "c": 5.285}, "sites": [["Bi", "4c", 0, 0.0969, 0.25], ["Mg", "8g", 0.1954, 0.4037, 0.25], ["P", "4c", 0, 0.698, 0.25], ["O", "8e", 0.1712, 0, 0], ["O", "8f", 0, 0.3764, 0.5079], ["O", "8g", 0.1622, 0.7691, 0.25]], "relaxed_in": "r²SCAN", "starting_structure": "a calculated one from the Materials Project"}, "ground_state": {"method": "r²SCAN", "program": "dft", "energy_above_hull_meV_per_atom": 0, "magnetic_order": "none"}, "notes_on_the_results": {"notes": ["The bands have a gap of 3.84 eV, against a gap of 4.30 eV without spin–orbit coupling.", "Within 0.3 eV of their bottom, the conduction bands have minima at the zone-boundary point k = (0.5, 0.5, 0) (one valley). Here k is in the reciprocal axes of the conventional cell. Valleys with a barrier of under 15 meV between them count as one.", "The values without an axis are for grains of all orientations side by side. It can conduct under 5% as well along b as it does at best, so the coefficient there is of little use.", "The remaining notes are on the crystal's structure and ground state.", "Without spin–orbit coupling, a wide gap in r²SCAN of an oxide of Bi is typically within about 10% of the measured edge of absorption."], "on_the_method": {"known_error": "In our only tests with gaps over 1 eV in r²SCAN, on three oxides and TiCoSb, whose gaps reach 2.2 eV, it fell short of all 14 measured coefficients, typically by a third."}}, "run_times": {"this_property": ["r²SCAN+SOC single point with band energies, 2 runs (20 atoms, 48 k-points): 23 s (bands at 42 k-points) and 45 s (bands at 120 k-points) on 16 vCPUs (AMD EPYC).", "BoltzTraP2, band interpolation and Boltzmann transport (20 atoms, 13 bands, 130 irreducible k-points): 4 s on 4 vCPUs (AMD EPYC).", "BoltzTraP2, band interpolation and search for valleys (20 atoms, 13 bands, 130 irreducible k-points): 3 s on 4 vCPUs (AMD EPYC).", "Together these used 19 vCPU-minutes."]}}